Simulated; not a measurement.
{"formula": "LiMo2SbO8", "space_group": "C2/c", "property": "refractive index and optical absorption", "method": {"name": "r²SCAN by independent particles, moved to HSE06's gap, without excitons, local fields, phonons or spin–orbit coupling", "program": "dft", "known_error": "In our tests on 54 crystals with direct gaps over 1.2 eV, it missed the refractive index measured below the gap by 3% on average, while Abbe numbers were about a quarter too high, and absorption near the edge was often only half the measured."}, "notes": ["If p, d or f levels of Sb form a band edge, spin–orbit coupling mixes them, which can brighten a weak or forbidden transition, though not one that parity forbids, and can shrink the spread between polarisations.", "The onsets share the error of HSE06's gap. In our tests on 25 oxides of early transition metals to which it gave 2 to 4 eV, HSE06 missed the measured gap, mostly an edge of absorption, by 0.4 eV on average, and was usually too wide.", "Coordinates of k are in the reciprocal axes of the conventional cell.", "The remaining notes are on the crystal's structure and ground state.", "The gap in r²SCAN is typically 20 to 30% too narrow, by our tests."], "structure": {"cell": {"a": 21.672, "b": 4.943, "c": 5.56, "beta": 100.37}, "sites": [["Li", "4c", 0.25, 0.25, 0], ["Mo", "8f", 0.1387, 0.2481, 0.2825], ["Sb", "4e", 0, 0.69, 0.25], ["O", "8f", 0.0526, 0.4097, 0.1175], ["O", "8f", 0.1048, 0.0454, 0.487], ["O", "8f", 0.1612, 0.4542, 0.9551], ["O", "8f", 0.2102, 0.0931, 0.2811]], "relaxed_in": "r²SCAN", "starting_structure": "a calculated one from the Materials Project"}, "values": {"refractive_index_at_long_wavelengths": 2.33, "electronic_permittivity": 5.44, "refractive_index_at_589_nm": 2.45, "refractive_index_at_589_nm_by_polarisation": {"at 29° from c": 2.29, "along b": 2.51, "at 18° from a": 2.54}, "birefringence_at_long_wavelengths": 0.212, "birefringence_at_589_nm": 0.246, "abbe_number": 14, "onset_of_direct_absorption_at_1_per_μm_eV": 2.97, "onset_above_band_gap_eV": 0.18, "onset_of_direct_absorption_at_10_per_μm_eV": 3.82, "direct_absorption_at_589_nm_per_μm": 0, "efficiency_of_an_ideal_solar_cell_0.5_μm_thick_by_direct_absorption_percent": 4.7}, "ground_state": {"method": "r²SCAN", "program": "dft", "energy_above_hull_meV_per_atom": 6, "magnetic_order": "none"}, "notes_on_the_results": {"notes": ["Every transition is moved up by 0.72 eV, which makes the least direct gap 2.83 eV, as in HSE06. The band gap in HSE06 is 2.80 eV, and without phonons nothing is absorbed between the two.", "The transition across r²SCAN's least direct gap, at a point near k = (0, 0.21, 0), is weak: its Kane energy 2|p|²/m is 0.02 eV, as a mean over polarisations. The first transition at that point whose mean Kane energy is 1 eV or more lies 2.23 eV higher.", "Some polarisation reaches 1 per μm at 2.91 eV, and at 3.66 eV all of them do, a spread of 0.75 eV. The first polarisation lies at 39° from a and the last at 18° from c, 79° apart.", "Up to 10 eV, the mean ε₂, smoothed, has peaks of 9.4 at 5.6 eV and 4.9 at 9.2 eV.", "Sunlight (AM1.5G) offers 3.1 mA/cm² above the band gap of 2.80 eV, of which a film 500 nm thick on a mirror, with no reflection at its front, absorbs 2.1. With only the radiative loss of a perfect absorber with that gap, a film's efficiency would be 4.7%."]}, "run_times": {"this_property": ["HSE06 single point with band energies (24 atoms, 36 k-points, bands at 6 k-points): 55 s on 16 vCPUs (AMD EPYC).", "r²SCAN single point with independent-particle optics, 2 runs (24 atoms, 64 k-points): 36 s (1 k-point for the optics, 54 empty bands) and 12 min (86 empty bands) on 4 vCPUs (AMD EPYC).", "Together these used 67 vCPU-minutes."]}}